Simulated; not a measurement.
{"formula": "Ti2RhPdGa2", "space_group": "P-6m2", "property": "optical response and colour of a metal", "method": {"name": "r²SCAN", "program": "dft", "known_error": "In our tests on 21 metals, its reflectance near 633 nm missed the measured one by 4 percentage points in the median, but by 19 to 28 in copper, TiN and AuAl₂, and in an earlier test by 38 in VN."}, "notes": ["The spectrum is that of independent particles, without local fields or spin–orbit coupling. The free electrons' damping isn't calculated, but taken as 0.1 eV. The transitions between bands are smeared by 0.1 eV, and their lifetimes, which would smooth peaks and dips, are left out.", "A reflectance is a flat surface's at normal incidence, and the colour is that of its mirror reflection in daylight. They and ε are means over polarisations. The film is free-standing and has that mean ε, and the sunlight is AM1.5G. The sphere is far smaller than the wavelength, and a value for a range is a mean over photon energy.", "The lowest plasmon is taken as the first energy at which ε₁ rises through zero with an ε₂ under 2, or under 5 if that zero is sharp. The strongest peak of energy loss can lie far higher. Over 8 eV ε₁ often grazes zero, so the plasmon can be many eV wide, and another zero could have counted. Its energy hasn't been tested against measurement."], "structure": {"cell": {"a": 4.405, "c": 5.259}, "sites": [["Ti", "2g", 0, 0, 0.2412], ["Rh", "1c", "1/3", "2/3", 0], ["Pd", "1f", "2/3", "1/3", 0.5], ["Ga", "1d", "1/3", "2/3", 0.5], ["Ga", "1e", "2/3", "1/3", 0]], "relaxed_in": "r²SCAN", "starting_structure": "a calculated one from the Open Quantum Materials Database"}, "values": {"unscreened_plasma_energy_of_free_electrons_eV": 4.33, "least_unscreened_plasma_energy_over_polarisations_eV": 3.67, "polarisation_of_plasmon_and_onset": "along c", "lowest_plasmon_eV": 16.07, "interband_onset_eV": null, "reflectance_percent": {"450 nm": 55, "550 nm": 54, "633 nm": 57, "650 nm": 58}, "permittivity_at_633_nm": {"ε1": -5.2, "ε2": 22}, "interband_ε2": {"0.5 eV": 54, "0.75 eV": 56, "1 eV": 42, "1.25 eV": 33, "1.5 eV": 24, "2 eV": 20, "3 eV": 12, "5 eV": 8.0}, "plasmonic_quality_−ε1/ε2_at_633_nm": 0.24, "colour_CIELAB": {"L*": 79, "a*": 2, "b*": 0, "C*": 2}, "sunlight_absorbed_by_an_opaque_piece_percent": 41, "daylight_through_a_10_nm_film_percent": 25, "width_of_hyperbolic_range_eV": 0.0, "absorption_of_a_small_sphere_in_water_um2_per_um3": {"400 to 700 nm": 14, "700 to 1350 nm": 4.9}, "mean_interband_ε2_from_800_to_2500_nm": 41}, "ground_state": {"method": "r²SCAN", "program": "dft", "energy_above_hull_meV_per_atom": 7, "magnetic_order": "none"}, "notes_on_the_results": {"notes": ["The free electrons' plasma energy is 4.33 eV (3.7 across c and 5.4 along c). The plasmon is given for light polarised along c, where the crystal conducts best. That polarisation's ε₁ first rises through zero at 3.43 eV, but with an ε₂ of 7.2 that is too damped to count as a plasmon. The lowest zero that is sharp, or has little loss, is the plasmon at 16.07 eV.", "Up to 8 eV, the mean ε₂ of the transitions between bands has a local peak of 15 at 4.4 eV. For light polarised along c, the ε₂ of the transitions between bands is already over 1 at 0.3 eV, the lowest energy that is looked at, so no onset is given. A clear window, in which it stays under 1 just above the plasmon, is looked for only where the plasmon lies under 5 eV.", "At 633 nm, by axis, ε is 1.4 + 17i across c and −19 + 31i along c. Depending on the polarisation, it reflects 50% across c and 72% along c, a contrast of 22 points.", "The absorption of a small sphere of it in water has no strong, clear peak between 0.5 and 5 eV, but rises to 62 μm² per μm³ by 5 eV. The sphere's plasmon needs ε₁ near −3.5 and a small ε₂.", "From 1.50 eV to 3.43 eV, ε₁ is negative for one polarisation and positive for another, and that is the widest of several such stretches. But to count as hyperbolic it has to be larger in size than ε₂ in both, and no such range is 0.05 eV wide. Within that stretch it comes nearest at 2.52 eV, where ε is 6.2 + 14i across c and −16 + 13i along c."]}, "run_times": {"this_property": ["r²SCAN single point with independent-particle optics (6 atoms, 800 k-points, 93 bands, k·p interpolation between the k-points): 65 s on 4 vCPUs (AMD EPYC)."]}}